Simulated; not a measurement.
{"material": "amorphous Zn₀.₆Sc₀.₄O₁.₂ on GaN", "family": "amorphous insulators on GaN and silicon carbide", "design": {"channel": "GaN", "host": "Zn", "guest": "Sc", "share": 0.4, "nitrogen": 0}, "what": "one periodic stack of amorphous Zn₀.₆Sc₀.₄O₁.₂ and GaN(0001), with two interfaces", "formula": "Ga120Sc24Zn36H18N120O81", "method": "Quenched from the melt with the learned potential PET-MAD, and partly relaxed in r²SCAN with the channel's inner planes held. The barriers use this stack's line-up, HSE06 edges for the channel, and dielectric-dependent PBE0 edges for the vibrating glass. The channel is two mirrored halves, whose backs are capped with hydrogen and face each other across a gap.", "check_against_measurements": {"summary": "Barriers for holes were compared with 18 photoemission values from three groups, mostly of simple oxides on GaN. A change of insulator within one group's values was 0.63 eV off, against 1.03 eV for predicting no change, but among the metal oxides alone it was hardly better than predicting no change. Barriers for electrons failed the same check (1.6 eV off, no better than no change), and oxynitrides, the interface's own dipole and the other properties are unchecked.", "properties": {"barrier for holes": {"bar": "missed, with an error in a change of 0.63 eV, where 0.5 was allowed and predicting no change gives 1.03", "least_change_taken_as_resolved": "0.65 eV"}}, "failed": {"barrier for electrons": "an error in a change of 1.63 eV, against a bar of 0.50 and 1.60 for predicting no change"}}, "known_limit": "Against 12 measured cases on GaN and SiC, ten of this method's conduction edges were within about 0.8 eV, as often high as low. MgO's was about 3 eV too low, and that of an oxide of Al and Ti 1.5 eV too high. So a change in the barrier for electrons between insulators was no better than predicting none.", "caveats": ["By our own rule, a cell is partly crystallised if its cations' strongest Bragg peak is over half a perfect crystal's. Glassy ones have 0.15 to 0.4 of it, and some lie between.", "The hybrid's gaps of these glasses can miss those of real films by about 2 eV either way. Silica's is 9.9 eV against a measured 8.9 (Afanas'ev and Stesmans, 2000), and MgO's barriers on GaN are 2.3 eV for holes and 0.1 for electrons, against a measured 1.2 and 2.8 (Supardan and colleagues, 2019)."], "against_photoemission": "This very pair wasn't compared. In the check's ZnO on GaN, the barrier for holes is 0.71 eV below one group's measured value. This design may miss by another amount.", "quench_ps": 14.1, "partly_crystallised": false, "strongest_bragg_peak_of_the_cations": 0.443, "barriers_ev": {"electrons": 0.371, "holes": 0.854}, "r2scan_gap_at_one_k_point_ev": 2.25, "largest_force_left_ev_angstrom": 0.068, "structure_from_learned_potential": {"lattice_angstrom": [[9.567, 5.524, 0.0], [-9.567, 5.524, 0.0], [0.0, 0.0, 48.908]], "sites_fractional": [["Ga", 0.0015, 0.5019, 0.573], ["Ga", 0.1662, 0.836, 0.5736], ["Ga", 0.0017, 0.0019, 0.5732], ["Ga", 0.1707, 0.3376, 0.5733], ["Ga", 0.335, 0.6708, 0.5747], ["Ga", 0.3349, 0.1677, 0.5733], ["Ga", 0.5022, 0.5021, 0.5729], ["Ga", 0.6667, 0.8366, 0.5741], ["Ga", 0.4984, 0.9997, 0.5749], ["Ga", 0.6667, 0.3352, 0.5741], ["Ga", 0.8335, 0.6684, 0.5739], ["Ga", 0.8367, 0.1692, 0.5716], ["N", 0.1689, 0.6698, 0.5609], ["N", 0.3341, 0.0005, 0.5606], ["N", 0.1679, 0.1689, 0.5605], ["N", 0.3362, 0.5046, 0.5607], ["N", 0.5011, 0.8357, 0.5609], ["N", 0.5015, 0.3355, 0.5604], ["N", 0.6678, 0.6704, 0.5608], ["N", 0.8336, 0.9996, 0.5603], ["N", 0.6658, 0.1675, 0.5612], ["N", 0.8332, 0.5016, 0.5607], ["N", 0.9994, 0.8343, 0.5604], ["N", 0.0041, 0.3367, 0.5599], ["Ga", 0.1674, 0.6673, 0.5209], ["Ga", 0.3336, 0.9999, 0.5208], ["Ga", 0.1669, 0.167, 0.5206], ["Ga", 0.3337, 0.5009, 0.5207], ["Ga", 0.5001, 0.8337, 0.5209], ["Ga", 0.5003, 0.3335, 0.5206], ["Ga", 0.6671, 0.6675, 0.5207], ["Ga", 0.8332, 0.9993, 0.5204], ["Ga", 0.6658, 0.1665, 0.5209], ["Ga", 0.8331, 0.5001, 0.5208], ["Ga", 1.0, 0.8333, 0.5206], ["Ga", 0.001, 0.3341, 0.5202], ["N", 0.0, 0.5, 0.5075], ["N", 0.1667, 0.8333, 0.5075], ["N", 0.0, 0.0, 0.5075], ["N", 0.1667, 0.3333, 0.5075], ["N", 0.3333, 0.6667, 0.5075], ["N", 0.3333, 0.1667, 0.5075], ["N", 0.5, 0.5, 0.5075], ["N", 0.6667, 0.8333, 0.5075], ["N", 0.5, 0.0, 0.5075], ["N", 0.6667, 0.3333, 0.5075], ["N", 0.8333, 0.6667, 0.5075], ["N", 0.8333, 0.1667, 0.5075], ["Ga", 0.0, 0.5, 0.4675], ["Ga", 0.1667, 0.8333, 0.4675], ["Ga", 0.0, 0.0, 0.4675], ["Ga", 0.1667, 0.3333, 0.4675], ["Ga", 0.3333, 0.6667, 0.4675], ["Ga", 0.3333, 0.1667, 0.4675], ["Ga", 0.5, 0.5, 0.4675], ["Ga", 0.6667, 0.8333, 0.4675], ["Ga", 0.5, 0.0, 0.4675], ["Ga", 0.6667, 0.3333, 0.4675], ["Ga", 0.8333, 0.6667, 0.4675], ["Ga", 0.8333, 0.1667, 0.4675], ["N", 0.1667, 0.6667, 0.4544], ["N", 0.3333, 1.0, 0.4544], ["N", 0.1667, 0.1667, 0.4544], ["N", 0.3333, 0.5, 0.4544], ["N", 0.5, 0.8333, 0.4544], ["N", 0.5, 0.3333, 0.4544], ["N", 0.6667, 0.6667, 0.4544], ["N", 0.8333, 1.0, 0.4544], ["N", 0.6667, 0.1667, 0.4544], ["N", 0.8333, 0.5, 0.4544], ["N", 0.0, 0.8333, 0.4544], ["N", 1.0, 0.3333, 0.4544], ["Ga", 0.1667, 0.6667, 0.4144], ["Ga", 0.3333, 1.0, 0.4144], ["Ga", 0.1667, 0.1667, 0.4144], ["Ga", 0.3333, 0.5, 0.4144], ["Ga", 0.5, 0.8333, 0.4144], ["Ga", 0.5, 0.3333, 0.4144], ["Ga", 0.6667, 0.6667, 0.4144], ["Ga", 0.8333, 1.0, 0.4144], ["Ga", 0.6667, 0.1667, 0.4144], ["Ga", 0.8333, 0.5, 0.4144], ["Ga", 0.0, 0.8333, 0.4144], ["Ga", 1.0, 0.3333, 0.4144], ["N", 0.0, 0.5, 0.4013], ["N", 0.1667, 0.8333, 0.4013], ["N", 0.0, 0.0, 0.4013], ["N", 0.1667, 0.3333, 0.4013], ["N", 0.3333, 0.6667, 0.4013], ["N", 0.3333, 0.1667, 0.4013], ["N", 0.5, 0.5, 0.4013], ["N", 0.6667, 0.8333, 0.4013], ["N", 0.5, 0.0, 0.4013], ["N", 0.6667, 0.3333, 0.4013], ["N", 0.8333, 0.6667, 0.4013], ["N", 0.8333, 0.1667, 0.4013], ["Ga", 0.0, 0.5, 0.3613], ["Ga", 0.1667, 0.8333, 0.3613], ["Ga", 0.0, 0.0, 0.3613], ["Ga", 0.1667, 0.3333, 0.3613], ["Ga", 0.3333, 0.6667, 0.3613], ["Ga", 0.3333, 0.1667, 0.3613], ["Ga", 0.5, 0.5, 0.3613], ["Ga", 0.6667, 0.8333, 0.3613], ["Ga", 0.5, 0.0, 0.3613], ["Ga", 0.6667, 0.3333, 0.3613], ["Ga", 0.8333, 0.6667, 0.3613], ["Ga", 0.8333, 0.1667, 0.3613], ["N", 0.1667, 0.6667, 0.3482], ["N", 0.3333, 1.0, 0.3482], ["N", 0.1667, 0.1667, 0.3482], ["N", 0.3333, 0.5, 0.3482], ["N", 0.5, 0.8333, 0.3482], ["N", 0.5, 0.3333, 0.3482], ["N", 0.6667, 0.6667, 0.3482], ["N", 0.8333, 1.0, 0.3482], ["N", 0.6667, 0.1667, 0.3482], ["N", 0.8333, 0.5, 0.3482], ["N", 0.0, 0.8333, 0.3482], ["N", 1.0, 0.3333, 0.3482], ["H", 0.3333, 1.0, 0.3273], ["H", 0.1667, 0.1667, 0.3273], ["H", 0.3333, 0.5, 0.3273], ["H", 0.5, 0.8333, 0.3273], ["H", 0.6667, 0.6667, 0.3273], ["H", 0.6667, 0.1667, 0.3273], ["H", 0.8333, 0.5, 0.3273], ["H", 0.0, 0.8333, 0.3273], ["H", 1.0, 0.3333, 0.3273], ["Ga", 0.0025, 0.5012, 0.0], ["Ga", 0.1706, 0.8349, 0.001], ["Ga", 0.0016, 0.0003, 0.9997], ["Ga", 0.1666, 0.3343, 0.0005], ["Ga", 0.3353, 0.6669, 0.0006], ["Ga", 0.3354, 0.1658, 0.0005], ["Ga", 0.5023, 0.4997, 0.9996], ["Ga", 0.6679, 0.833, 0.0003], ["Ga", 0.5009, 0.9983, 0.9986], ["Ga", 0.6667, 0.3331, 0.0005], ["Ga", 0.834, 0.6663, 0.001], ["Ga", 0.8334, 0.1667, 0.9993], ["N", 0.1681, 0.6657, 0.0135], ["N", 0.337, 0.0002, 0.0134], ["N", 0.1662, 0.1665, 0.0128], ["N", 0.3349, 0.4995, 0.0129], ["N", 0.5015, 0.8329, 0.0131], ["N", 0.5016, 0.3344, 0.0133], ["N", 0.6674, 0.6664, 0.0132], ["N", 0.8354, 0.0009, 0.0126], ["N", 0.6671, 0.1661, 0.0127], ["N", 0.8352, 0.4998, 0.0131], ["N", 0.0013, 0.8346, 0.013], ["N", 0.9994, 0.3333, 0.0129], ["Ga", 0.1669, 0.6663, 0.0532], ["Ga", 0.3345, 0.0002, 0.053], ["Ga", 0.1665, 0.1665, 0.0529], ["Ga", 0.3338, 0.5, 0.053], ["Ga", 0.5003, 0.8337, 0.0529], ["Ga", 0.5003, 0.3337, 0.0531], ["Ga", 0.6665, 0.6665, 0.0531], ["Ga", 0.8338, 0.0003, 0.0528], ["Ga", 0.6666, 0.1662, 0.0527], ["Ga", 0.8337, 0.4998, 0.0531], ["Ga", 0.0003, 0.8338, 0.0531], ["Ga", 0.9997, 0.3332, 0.0529], ["N", 0.0, 0.5, 0.0662], ["N", 0.1667, 0.8333, 0.0662], ["N", 0.0, 0.0, 0.0662], ["N", 0.1667, 0.3333, 0.0662], ["N", 0.3333, 0.6667, 0.0662], ["N", 0.3333, 0.1667, 0.0662], ["N", 0.5, 0.5, 0.0662], ["N", 0.6667, 0.8333, 0.0662], ["N", 0.5, 0.0, 0.0662], ["N", 0.6667, 0.3333, 0.0662], ["N", 0.8333, 0.6667, 0.0662], ["N", 0.8333, 0.1667, 0.0662], ["Ga", 0.0, 0.5, 0.1062], ["Ga", 0.1667, 0.8333, 0.1062], ["Ga", 0.0, 0.0, 0.1062], ["Ga", 0.1667, 0.3333, 0.1062], ["Ga", 0.3333, 0.6667, 0.1062], ["Ga", 0.3333, 0.1667, 0.1062], ["Ga", 0.5, 0.5, 0.1062], ["Ga", 0.6667, 0.8333, 0.1062], ["Ga", 0.5, 0.0, 0.1062], ["Ga", 0.6667, 0.3333, 0.1062], ["Ga", 0.8333, 0.6667, 0.1062], ["Ga", 0.8333, 0.1667, 0.1062], ["N", 0.1667, 0.6667, 0.1193], ["N", 0.3333, 1.0, 0.1193], ["N", 0.1667, 0.1667, 0.1193], ["N", 0.3333, 0.5, 0.1193], ["N", 0.5, 0.8333, 0.1193], ["N", 0.5, 0.3333, 0.1193], ["N", 0.6667, 0.6667, 0.1193], ["N", 0.8333, 1.0, 0.1193], ["N", 0.6667, 0.1667, 0.1193], ["N", 0.8333, 0.5, 0.1193], ["N", 0.0, 0.8333, 0.1193], ["N", 1.0, 0.3333, 0.1193], ["Ga", 0.1667, 0.6667, 0.1593], ["Ga", 0.3333, 1.0, 0.1593], ["Ga", 0.1667, 0.1667, 0.1593], ["Ga", 0.3333, 0.5, 0.1593], ["Ga", 0.5, 0.8333, 0.1593], ["Ga", 0.5, 0.3333, 0.1593], ["Ga", 0.6667, 0.6667, 0.1593], ["Ga", 0.8333, 1.0, 0.1593], ["Ga", 0.6667, 0.1667, 0.1593], ["Ga", 0.8333, 0.5, 0.1593], ["Ga", 0.0, 0.8333, 0.1593], ["Ga", 1.0, 0.3333, 0.1593], ["N", 0.0, 0.5, 0.1724], ["N", 0.1667, 0.8333, 0.1724], ["N", 0.0, 0.0, 0.1724], ["N", 0.1667, 0.3333, 0.1724], ["N", 0.3333, 0.6667, 0.1724], ["N", 0.3333, 0.1667, 0.1724], ["N", 0.5, 0.5, 0.1724], ["N", 0.6667, 0.8333, 0.1724], ["N", 0.5, 0.0, 0.1724], ["N", 0.6667, 0.3333, 0.1724], ["N", 0.8333, 0.6667, 0.1724], ["N", 0.8333, 0.1667, 0.1724], ["Ga", 0.0, 0.5, 0.2124], ["Ga", 0.1667, 0.8333, 0.2124], ["Ga", 0.0, 0.0, 0.2124], ["Ga", 0.1667, 0.3333, 0.2124], ["Ga", 0.3333, 0.6667, 0.2124], ["Ga", 0.3333, 0.1667, 0.2124], ["Ga", 0.5, 0.5, 0.2124], ["Ga", 0.6667, 0.8333, 0.2124], ["Ga", 0.5, 0.0, 0.2124], ["Ga", 0.6667, 0.3333, 0.2124], ["Ga", 0.8333, 0.6667, 0.2124], ["Ga", 0.8333, 0.1667, 0.2124], ["N", 0.1667, 0.6667, 0.2255], ["N", 0.3333, 1.0, 0.2255], ["N", 0.1667, 0.1667, 0.2255], ["N", 0.3333, 0.5, 0.2255], ["N", 0.5, 0.8333, 0.2255], ["N", 0.5, 0.3333, 0.2255], ["N", 0.6667, 0.6667, 0.2255], ["N", 0.8333, 1.0, 0.2255], ["N", 0.6667, 0.1667, 0.2255], ["N", 0.8333, 0.5, 0.2255], ["N", 0.0, 0.8333, 0.2255], ["N", 1.0, 0.3333, 0.2255], ["H", 0.3333, 1.0, 0.2464], ["H", 0.1667, 0.1667, 0.2464], ["H", 0.3333, 0.5, 0.2464], ["H", 0.5, 0.8333, 0.2464], ["H", 0.6667, 0.6667, 0.2464], ["H", 0.6667, 0.1667, 0.2464], ["H", 0.8333, 0.5, 0.2464], ["H", 0.0, 0.8333, 0.2464], ["H", 1.0, 0.3333, 0.2464], ["Sc", 0.1287, 0.3177, 0.8392], ["O", 0.369, 0.3291, 0.7137], ["O", 0.1836, 0.1647, 0.8547], ["O", 0.3366, 0.6678, 0.9622], ["O", 0.6636, 0.84, 0.6133], ["Zn", 0.005, 0.8251, 0.9472], ["O", 0.9973, 0.3405, 0.6545], ["O", 0.1609, 0.669, 0.6544], ["O", 0.7127, 0.5159, 0.7162], ["O", 0.1543, 0.0439, 0.7108], ["Zn", 0.5097, 0.8278, 0.9443], ["Sc", 0.6606, 0.8251, 0.8851], ["Sc", 0.8125, 0.6779, 0.6902], ["O", 0.5309, 0.1798, 0.9141], ["O", 0.696, 0.5075, 0.9146], ["O", 0.3451, 0.6775, 0.6128], ["O", 0.9993, 0.5005, 0.6106], ["O", 0.7964, 0.8143, 0.9145], ["Zn", 0.3594, 0.1455, 0.8482], ["O", 0.0534, 0.2136, 0.7543], ["Zn", 0.504, 0.1555, 0.6349], ["O", 0.1573, 0.4546, 0.809], ["O", 0.9705, 0.1666, 0.9151], ["O", 0.3087, 0.8107, 0.9087], ["Zn", 0.3092, 0.8409, 0.634], ["O", 0.5103, 0.5057, 0.6114], ["O", 0.7928, 0.6103, 0.7999], ["Zn", 0.1775, 0.1773, 0.9471], ["O", 0.0015, 0.0046, 0.6114], ["O", 0.9156, 0.8951, 0.8202], ["Sc", 0.3289, 0.1437, 0.685], ["Zn", 0.1757, 0.5132, 0.6342], ["O", 0.8414, 0.3695, 0.8159], ["Zn", 0.9492, 0.2784, 0.7348], ["Zn", 0.8126, 0.0001, 0.8214], ["O", 0.3227, 0.3194, 0.9213], ["Zn", 0.0006, 0.9898, 0.8565], ["O", 0.4821, 0.1739, 0.8183], ["O", 0.9057, 0.3997, 0.7604], ["Zn", 0.4324, 0.221, 0.7841], ["O", 0.4855, 0.3291, 0.8688], ["Sc", 0.8332, 0.4957, 0.9406], ["O", 0.668, 0.9904, 0.9112], ["O", 0.9863, 0.1785, 0.8112], ["O", 0.6691, 0.3372, 0.9623], ["Zn", 0.5103, 0.5096, 0.8609], ["Sc", 0.3135, 0.6334, 0.8846], ["Zn", 0.7765, 0.9459, 0.7351], ["Sc", 0.8388, 0.2055, 0.6787], ["O", 0.5977, 0.9498, 0.742], ["O", 0.9921, 0.8146, 0.8672], ["O", 0.4768, 0.3374, 0.6586], ["Sc", 0.0058, 0.3391, 0.9364], ["O", 0.1548, 0.8386, 0.6115], ["Sc", 0.3453, 0.5023, 0.939], ["O", 0.2522, 0.1742, 0.7763], ["O", 0.3406, 0.1677, 0.6107], ["Sc", 0.8364, 0.842, 0.6344], ["O", 0.155, 0.641, 0.8617], ["Zn", 0.2786, 0.6305, 0.8042], ["Zn", 0.59, 0.9076, 0.7803], ["O", 0.5986, 0.3203, 0.7647], ["Sc", 0.8396, 0.169, 0.8853], ["O", 0.7698, 0.9098, 0.7751], ["Zn", 0.8605, 0.4895, 0.7306], ["Zn", 0.6603, 0.1657, 0.9439], ["O", 0.6685, 0.665, 0.657], ["Zn", 0.3887, 0.4344, 0.6832], ["Zn", 0.9612, 0.4783, 0.8518], ["O", 0.6714, 0.6824, 0.8586], ["O", 0.3301, 0.1671, 0.9637], ["O", 0.5197, 0.9925, 0.9614], ["O", 0.8292, 0.6716, 0.612], ["Sc", 0.6636, 0.4891, 0.6379], ["O", 0.159, 0.1578, 0.6592], ["Zn", 0.6704, 0.6609, 0.942], ["Sc", 0.0217, 0.1839, 0.6331], ["Zn", 0.5509, 0.3481, 0.7276], ["O", 0.1635, 0.3408, 0.9622], ["O", 0.3458, 0.5287, 0.6581], ["Zn", 0.8487, 0.6796, 0.8949], ["Zn", 0.6802, 0.0236, 0.628], ["O", 0.9862, 0.3212, 0.8622], ["Sc", 0.1791, 0.6848, 0.9398], ["O", 0.3166, 0.4687, 0.8629], ["O", 0.6767, 0.8338, 0.9622], ["Zn", 0.9733, 0.3371, 0.7918], ["O", 0.4085, 0.8051, 0.7996], ["Sc", 0.6671, 0.2008, 0.8275], ["O", 0.6489, 0.0201, 0.816], ["Sc", 0.9822, 0.0121, 0.6875], ["Zn", 0.4814, 0.2931, 0.9403], ["Zn", 0.9993, 0.6647, 0.6282], ["O", 0.8388, 0.1673, 0.961], ["O", 0.1633, 0.8221, 0.9639], ["O", 0.8504, 0.1723, 0.609], ["O", 0.8475, 0.5419, 0.6598], ["Zn", 0.3395, 0.325, 0.6293], ["O", 0.8769, 0.1081, 0.7095], ["Zn", 0.7702, 0.4382, 0.7845], ["Sc", 0.0109, 0.5554, 0.6806], ["O", 0.3386, 0.9722, 0.8639], ["Sc", 0.6631, 0.3486, 0.8879], ["O", 0.8257, 0.999, 0.8648], ["O", 0.6819, 0.1695, 0.6536], ["O", 0.0047, 0.9986, 0.9598], ["O", 0.8482, 0.8448, 0.713], ["Sc", 0.0454, 0.0729, 0.7823], ["O", 0.4815, 0.6674, 0.9128], ["O", 0.494, 0.9889, 0.6131], ["O", 0.0052, 0.5029, 0.9612], ["O", 0.1835, 0.513, 0.9176], ["O", 0.9951, 0.6778, 0.7099], ["Sc", 0.4984, 0.6544, 0.6331], ["O", 0.8363, 0.3385, 0.915], ["O", 0.9599, 0.8482, 0.6639], ["Zn", 0.5408, 0.0565, 0.7267], ["O", 0.6683, 0.3395, 0.6125], ["O", 0.4815, 0.1589, 0.7105], ["O", 0.9136, 0.3784, 0.7047], ["Sc", 0.8334, 0.6905, 0.8373], ["Sc", 0.1585, 0.7989, 0.8801], ["O", 0.6624, 0.1731, 0.8682], ["O", 0.8165, 0.5215, 0.8628], ["O", 0.4858, 0.8227, 0.8682], ["Sc", 0.8337, 0.9955, 0.9378], ["Zn", 0.2909, 0.2907, 0.8844], ["O", 0.0167, 0.8962, 0.7644], ["O", 0.8565, 0.0332, 0.6562], ["Zn", 0.0385, 0.8543, 0.7284], ["Zn", 0.1776, 0.0117, 0.6317], ["O", 0.5062, 0.5072, 0.9615], ["Zn", 0.2155, 0.2104, 0.7379], ["Zn", 0.4605, 0.8948, 0.8347], ["O", 0.8341, 0.6615, 0.9629], ["O", 0.3311, 0.0132, 0.6564], ["Zn", 0.8376, 0.3311, 0.627], ["Sc", 0.487, 0.9993, 0.8934], ["O", 0.184, 0.3447, 0.6115], ["Zn", 0.8392, 0.7794, 0.7813], ["O", 0.0144, 0.6953, 0.9172]]}, "structure_after_r2scan": {"lattice_angstrom": [[9.567, 5.524, 0.0], [-9.567, 5.524, 0.0], [0.0, 0.0, 48.908]], "sites_fractional": [["Ga", 0.0006, 0.501, 0.5731], ["Ga", 0.1653, 0.835, 0.5737], ["Ga", 0.0008, 0.0008, 0.5731], ["Ga", 0.1699, 0.3367, 0.5732], ["Ga", 0.3345, 0.6696, 0.5746], ["Ga", 0.3341, 0.1668, 0.5735], ["Ga", 0.5015, 0.5011, 0.573], ["Ga", 0.6657, 0.8354, 0.574], ["Ga", 0.4975, 0.9983, 0.5747], ["Ga", 0.666, 0.3343, 0.5741], ["Ga", 0.8326, 0.6674, 0.5738], ["Ga", 0.836, 0.1683, 0.5715], ["N", 0.1682, 0.669, 0.5609], ["N", 0.3333, 0.9998, 0.5606], ["N", 0.1675, 0.1682, 0.5605], ["N", 0.3358, 0.5036, 0.5607], ["N", 0.5004, 0.8347, 0.5607], ["N", 0.5007, 0.3346, 0.5605], ["N", 0.667, 0.6694, 0.5608], ["N", 0.8328, 0.9986, 0.5602], ["N", 0.6652, 0.1667, 0.5611], ["N", 0.8324, 0.5007, 0.5606], ["N", 0.9989, 0.8334, 0.5603], ["N", 0.0035, 0.3361, 0.5598], ["Ga", 0.1673, 0.6672, 0.521], ["Ga", 0.3335, 0.9998, 0.5208], ["Ga", 0.1669, 0.167, 0.5207], ["Ga", 0.3337, 0.5008, 0.5208], ["Ga", 0.5, 0.8336, 0.5209], ["Ga", 0.5002, 0.3335, 0.5207], ["Ga", 0.667, 0.6674, 0.5208], ["Ga", 0.8331, 0.9992, 0.5204], ["Ga", 0.6657, 0.1665, 0.5209], ["Ga", 0.833, 0.5001, 0.5208], ["Ga", 0.9999, 0.8332, 0.5206], ["Ga", 0.001, 0.3341, 0.5203], ["N", 0.0, 0.5, 0.5075], ["N", 0.1667, 0.8333, 0.5075], ["N", 0.0, 0.0, 0.5075], ["N", 0.1667, 0.3333, 0.5075], ["N", 0.3333, 0.6667, 0.5075], ["N", 0.3333, 0.1667, 0.5075], ["N", 0.5, 0.5, 0.5075], ["N", 0.6667, 0.8333, 0.5075], ["N", 0.5, 0.0, 0.5075], ["N", 0.6667, 0.3333, 0.5075], ["N", 0.8333, 0.6667, 0.5075], ["N", 0.8333, 0.1667, 0.5075], ["Ga", 0.0, 0.5, 0.4675], ["Ga", 0.1667, 0.8333, 0.4675], ["Ga", 0.0, 0.0, 0.4675], ["Ga", 0.1667, 0.3333, 0.4675], ["Ga", 0.3333, 0.6667, 0.4675], ["Ga", 0.3333, 0.1667, 0.4675], ["Ga", 0.5, 0.5, 0.4675], ["Ga", 0.6667, 0.8333, 0.4675], ["Ga", 0.5, 0.0, 0.4675], ["Ga", 0.6667, 0.3333, 0.4675], ["Ga", 0.8333, 0.6667, 0.4675], ["Ga", 0.8333, 0.1667, 0.4675], ["N", 0.1667, 0.6667, 0.4544], ["N", 0.3333, 1.0, 0.4544], ["N", 0.1667, 0.1667, 0.4544], ["N", 0.3333, 0.5, 0.4544], ["N", 0.5, 0.8333, 0.4544], ["N", 0.5, 0.3333, 0.4544], ["N", 0.6667, 0.6667, 0.4544], ["N", 0.8333, 1.0, 0.4544], ["N", 0.6667, 0.1667, 0.4544], ["N", 0.8333, 0.5, 0.4544], ["N", 0.0, 0.8333, 0.4544], ["N", 1.0, 0.3333, 0.4544], ["Ga", 0.1667, 0.6667, 0.4144], ["Ga", 0.3333, 1.0, 0.4144], ["Ga", 0.1667, 0.1667, 0.4144], ["Ga", 0.3333, 0.5, 0.4144], ["Ga", 0.5, 0.8333, 0.4144], ["Ga", 0.5, 0.3333, 0.4144], ["Ga", 0.6667, 0.6667, 0.4144], ["Ga", 0.8333, 1.0, 0.4144], ["Ga", 0.6667, 0.1667, 0.4144], ["Ga", 0.8333, 0.5, 0.4144], ["Ga", 0.0, 0.8333, 0.4144], ["Ga", 1.0, 0.3333, 0.4144], ["N", 0.0, 0.5, 0.4013], ["N", 0.1667, 0.8333, 0.4013], ["N", 0.0, 0.0, 0.4013], ["N", 0.1667, 0.3333, 0.4013], ["N", 0.3333, 0.6667, 0.4013], ["N", 0.3333, 0.1667, 0.4013], ["N", 0.5, 0.5, 0.4013], ["N", 0.6667, 0.8333, 0.4013], ["N", 0.5, 0.0, 0.4013], ["N", 0.6667, 0.3333, 0.4013], ["N", 0.8333, 0.6667, 0.4013], ["N", 0.8333, 0.1667, 0.4013], ["Ga", 0.0, 0.5, 0.3613], ["Ga", 0.1667, 0.8333, 0.3613], ["Ga", 0.0, 0.0, 0.3613], ["Ga", 0.1667, 0.3333, 0.3613], ["Ga", 0.3333, 0.6667, 0.3613], ["Ga", 0.3333, 0.1667, 0.3613], ["Ga", 0.5, 0.5, 0.3613], ["Ga", 0.6667, 0.8333, 0.3613], ["Ga", 0.5, 0.0, 0.3613], ["Ga", 0.6667, 0.3333, 0.3613], ["Ga", 0.8333, 0.6667, 0.3613], ["Ga", 0.8333, 0.1667, 0.3613], ["N", 0.1667, 0.6667, 0.3482], ["N", 0.3333, 1.0, 0.3482], ["N", 0.1667, 0.1667, 0.3482], ["N", 0.3333, 0.5, 0.3482], ["N", 0.5, 0.8333, 0.3482], ["N", 0.5, 0.3333, 0.3482], ["N", 0.6667, 0.6667, 0.3482], ["N", 0.8333, 1.0, 0.3482], ["N", 0.6667, 0.1667, 0.3482], ["N", 0.8333, 0.5, 0.3482], ["N", 0.0, 0.8333, 0.3482], ["N", 1.0, 0.3333, 0.3482], ["H", 0.3333, 1.0, 0.3273], ["H", 0.1667, 0.1667, 0.3273], ["H", 0.3333, 0.5, 0.3273], ["H", 0.5, 0.8333, 0.3273], ["H", 0.6667, 0.6667, 0.3273], ["H", 0.6667, 0.1667, 0.3273], ["H", 0.8333, 0.5, 0.3273], ["H", 0.0, 0.8333, 0.3273], ["H", 1.0, 0.3333, 0.3273], ["Ga", 0.0003, 0.4996, 0.0001], ["Ga", 0.1694, 0.8339, 0.0011], ["Ga", 0.0001, 0.9989, 0.9997], ["Ga", 0.1651, 0.3335, 0.0006], ["Ga", 0.334, 0.666, 0.0007], ["Ga", 0.3336, 0.1645, 0.0005], ["Ga", 0.5005, 0.4986, 0.9997], ["Ga", 0.6658, 0.8317, 0.0003], ["Ga", 0.4999, 0.9974, 0.9986], ["Ga", 0.6649, 0.3317, 0.0006], ["Ga", 0.8321, 0.6647, 0.0011], ["Ga", 0.8319, 0.1656, 0.9995], ["N", 0.1666, 0.6644, 0.0134], ["N", 0.336, 0.9993, 0.0134], ["N", 0.1646, 0.1655, 0.0129], ["N", 0.3337, 0.4987, 0.013], ["N", 0.5, 0.832, 0.0133], ["N", 0.4999, 0.3333, 0.0134], ["N", 0.6659, 0.6654, 0.0133], ["N", 0.834, 0.9995, 0.0126], ["N", 0.6659, 0.1651, 0.0128], ["N", 0.8337, 0.4986, 0.0132], ["N", 0.9998, 0.8334, 0.0131], ["N", 0.998, 0.3324, 0.013], ["Ga", 0.1666, 0.6661, 0.0532], ["Ga", 0.3345, 0.0001, 0.053], ["Ga", 0.1663, 0.1664, 0.0529], ["Ga", 0.3337, 0.5, 0.053], ["Ga", 0.5, 0.8337, 0.0529], ["Ga", 0.5001, 0.3336, 0.0531], ["Ga", 0.6662, 0.6664, 0.0531], ["Ga", 0.8336, 0.0002, 0.0528], ["Ga", 0.6663, 0.1661, 0.0527], ["Ga", 0.8335, 0.4996, 0.0531], ["Ga", 0.0, 0.8337, 0.0531], ["Ga", 0.9995, 0.3332, 0.053], ["N", 0.0, 0.5, 0.0662], ["N", 0.1667, 0.8333, 0.0662], ["N", 0.0, 0.0, 0.0662], ["N", 0.1667, 0.3333, 0.0662], ["N", 0.3333, 0.6667, 0.0662], ["N", 0.3333, 0.1667, 0.0662], ["N", 0.5, 0.5, 0.0662], ["N", 0.6667, 0.8333, 0.0662], ["N", 0.5, 0.0, 0.0662], ["N", 0.6667, 0.3333, 0.0662], ["N", 0.8333, 0.6667, 0.0662], ["N", 0.8333, 0.1667, 0.0662], ["Ga", 0.0, 0.5, 0.1062], ["Ga", 0.1667, 0.8333, 0.1062], ["Ga", 0.0, 0.0, 0.1062], ["Ga", 0.1667, 0.3333, 0.1062], ["Ga", 0.3333, 0.6667, 0.1062], ["Ga", 0.3333, 0.1667, 0.1062], ["Ga", 0.5, 0.5, 0.1062], ["Ga", 0.6667, 0.8333, 0.1062], ["Ga", 0.5, 0.0, 0.1062], ["Ga", 0.6667, 0.3333, 0.1062], ["Ga", 0.8333, 0.6667, 0.1062], ["Ga", 0.8333, 0.1667, 0.1062], ["N", 0.1667, 0.6667, 0.1193], ["N", 0.3333, 1.0, 0.1193], ["N", 0.1667, 0.1667, 0.1193], ["N", 0.3333, 0.5, 0.1193], ["N", 0.5, 0.8333, 0.1193], ["N", 0.5, 0.3333, 0.1193], ["N", 0.6667, 0.6667, 0.1193], ["N", 0.8333, 1.0, 0.1193], ["N", 0.6667, 0.1667, 0.1193], ["N", 0.8333, 0.5, 0.1193], ["N", 0.0, 0.8333, 0.1193], ["N", 1.0, 0.3333, 0.1193], ["Ga", 0.1667, 0.6667, 0.1593], ["Ga", 0.3333, 1.0, 0.1593], ["Ga", 0.1667, 0.1667, 0.1593], ["Ga", 0.3333, 0.5, 0.1593], ["Ga", 0.5, 0.8333, 0.1593], ["Ga", 0.5, 0.3333, 0.1593], ["Ga", 0.6667, 0.6667, 0.1593], ["Ga", 0.8333, 1.0, 0.1593], ["Ga", 0.6667, 0.1667, 0.1593], ["Ga", 0.8333, 0.5, 0.1593], ["Ga", 0.0, 0.8333, 0.1593], ["Ga", 1.0, 0.3333, 0.1593], ["N", 0.0, 0.5, 0.1724], ["N", 0.1667, 0.8333, 0.1724], ["N", 0.0, 0.0, 0.1724], ["N", 0.1667, 0.3333, 0.1724], ["N", 0.3333, 0.6667, 0.1724], ["N", 0.3333, 0.1667, 0.1724], ["N", 0.5, 0.5, 0.1724], ["N", 0.6667, 0.8333, 0.1724], ["N", 0.5, 0.0, 0.1724], ["N", 0.6667, 0.3333, 0.1724], ["N", 0.8333, 0.6667, 0.1724], ["N", 0.8333, 0.1667, 0.1724], ["Ga", 0.0, 0.5, 0.2124], ["Ga", 0.1667, 0.8333, 0.2124], ["Ga", 0.0, 0.0, 0.2124], ["Ga", 0.1667, 0.3333, 0.2124], ["Ga", 0.3333, 0.6667, 0.2124], ["Ga", 0.3333, 0.1667, 0.2124], ["Ga", 0.5, 0.5, 0.2124], ["Ga", 0.6667, 0.8333, 0.2124], ["Ga", 0.5, 0.0, 0.2124], ["Ga", 0.6667, 0.3333, 0.2124], ["Ga", 0.8333, 0.6667, 0.2124], ["Ga", 0.8333, 0.1667, 0.2124], ["N", 0.1667, 0.6667, 0.2255], ["N", 0.3333, 1.0, 0.2255], ["N", 0.1667, 0.1667, 0.2255], ["N", 0.3333, 0.5, 0.2255], ["N", 0.5, 0.8333, 0.2255], ["N", 0.5, 0.3333, 0.2255], ["N", 0.6667, 0.6667, 0.2255], ["N", 0.8333, 1.0, 0.2255], ["N", 0.6667, 0.1667, 0.2255], ["N", 0.8333, 0.5, 0.2255], ["N", 0.0, 0.8333, 0.2255], ["N", 1.0, 0.3333, 0.2255], ["H", 0.3333, 1.0, 0.2464], ["H", 0.1667, 0.1667, 0.2464], ["H", 0.3333, 0.5, 0.2464], ["H", 0.5, 0.8333, 0.2464], ["H", 0.6667, 0.6667, 0.2464], ["H", 0.6667, 0.1667, 0.2464], ["H", 0.8333, 0.5, 0.2464], ["H", 0.0, 0.8333, 0.2464], ["H", 1.0, 0.3333, 0.2464], ["Sc", 0.118, 0.314, 0.8399], ["O", 0.3673, 0.3268, 0.7138], ["O", 0.1715, 0.163, 0.8551], ["O", 0.3329, 0.6649, 0.9624], ["O", 0.6612, 0.8375, 0.6131], ["Zn", 0.001, 0.8215, 0.9478], ["O", 0.995, 0.3378, 0.6544], ["O", 0.1596, 0.6655, 0.6542], ["O", 0.7106, 0.5133, 0.7162], ["O", 0.1564, 0.0412, 0.7103], ["Zn", 0.5053, 0.8267, 0.9438], ["Sc", 0.6523, 0.8198, 0.8865], ["Sc", 0.8118, 0.6743, 0.6899], ["O", 0.5286, 0.1806, 0.9147], ["O", 0.6891, 0.5026, 0.9149], ["O", 0.3439, 0.6743, 0.6126], ["O", 0.9967, 0.4984, 0.6106], ["O", 0.7883, 0.809, 0.9149], ["Zn", 0.3457, 0.14, 0.8489], ["O", 0.0515, 0.2114, 0.7535], ["Zn", 0.5021, 0.1522, 0.6343], ["O", 0.1385, 0.4531, 0.8106], ["O", 0.9634, 0.1615, 0.9152], ["O", 0.3027, 0.8014, 0.9094], ["Zn", 0.3068, 0.838, 0.6342], ["O", 0.5089, 0.5044, 0.6114], ["O", 0.7903, 0.6067, 0.8], ["Zn", 0.1728, 0.1748, 0.9473], ["O", 0.9993, 0.0025, 0.6111], ["O", 0.9108, 0.8902, 0.8207], ["Sc", 0.3311, 0.1416, 0.6849], ["Zn", 0.1739, 0.5108, 0.634], ["O", 0.8231, 0.3551, 0.8164], ["Zn", 0.9493, 0.2783, 0.7344], ["Zn", 0.8172, 0.002, 0.8228], ["O", 0.316, 0.3159, 0.9214], ["Zn", 0.9945, 0.9848, 0.8574], ["O", 0.4651, 0.1597, 0.8192], ["O", 0.9005, 0.395, 0.7605], ["Zn", 0.4247, 0.2134, 0.7847], ["O", 0.4765, 0.3283, 0.8685], ["Sc", 0.8271, 0.4902, 0.9407], ["O", 0.6617, 0.9857, 0.9121], ["O", 0.9829, 0.1763, 0.8108], ["O", 0.6653, 0.3342, 0.9626], ["Zn", 0.4988, 0.5074, 0.8605], ["Sc", 0.3001, 0.6297, 0.8848], ["Zn", 0.7876, 0.95, 0.7334], ["Sc", 0.837, 0.202, 0.6784], ["O", 0.6075, 0.9527, 0.7401], ["O", 0.9772, 0.8076, 0.8681], ["O", 0.4755, 0.3359, 0.6587], ["Sc", 0.001, 0.3343, 0.9367], ["O", 0.1529, 0.8366, 0.6116], ["Sc", 0.3413, 0.4999, 0.9389], ["O", 0.2475, 0.1746, 0.7763], ["O", 0.3389, 0.1664, 0.6109], ["Sc", 0.8346, 0.8396, 0.6341], ["O", 0.1421, 0.6372, 0.8635], ["Zn", 0.2881, 0.6061, 0.8014], ["Zn", 0.6101, 0.9048, 0.7775], ["O", 0.5918, 0.3132, 0.7652], ["Sc", 0.8281, 0.1642, 0.886], ["O", 0.7923, 0.9179, 0.7729], ["Zn", 0.8572, 0.4856, 0.7306], ["Zn", 0.6572, 0.1634, 0.9435], ["O", 0.6679, 0.663, 0.6569], ["Zn", 0.3867, 0.431, 0.6833], ["Zn", 0.9526, 0.4753, 0.8523], ["O", 0.658, 0.6814, 0.8578], ["O", 0.3253, 0.1642, 0.9638], ["O", 0.5175, 0.9912, 0.9615], ["O", 0.8271, 0.6697, 0.6118], ["Sc", 0.6611, 0.4864, 0.6379], ["O", 0.1577, 0.1545, 0.6587], ["Zn", 0.6661, 0.6576, 0.9427], ["Sc", 0.0193, 0.1816, 0.6327], ["Zn", 0.5487, 0.3467, 0.728], ["O", 0.1595, 0.3385, 0.9625], ["O", 0.3439, 0.5239, 0.6578], ["Zn", 0.839, 0.6736, 0.8954], ["Zn", 0.6784, 0.0205, 0.6279], ["O", 0.9732, 0.3153, 0.8625], ["Sc", 0.1747, 0.6796, 0.9405], ["O", 0.3054, 0.4657, 0.8629], ["O", 0.671, 0.8301, 0.9625], ["Zn", 0.9588, 0.3291, 0.7924], ["O", 0.4446, 0.7634, 0.7971], ["Sc", 0.6498, 0.1839, 0.8273], ["O", 0.6507, 0.0123, 0.8139], ["Sc", 0.986, 0.0109, 0.6867], ["Zn", 0.4764, 0.2903, 0.9406], ["Zn", 0.9969, 0.6632, 0.6286], ["O", 0.836, 0.164, 0.9614], ["O", 0.1595, 0.8189, 0.9642], ["O", 0.8487, 0.1703, 0.6088], ["O", 0.8461, 0.5394, 0.6595], ["Zn", 0.3367, 0.3232, 0.6297], ["O", 0.8854, 0.1094, 0.7082], ["Zn", 0.7626, 0.4317, 0.7851], ["Sc", 0.0091, 0.5506, 0.6804], ["O", 0.3108, 0.9836, 0.8719], ["Sc", 0.6516, 0.3447, 0.8873], ["O", 0.816, 0.9944, 0.8652], ["O", 0.6804, 0.1665, 0.6531], ["O", 0.0008, 0.9952, 0.9599], ["O", 0.8534, 0.8434, 0.7122], ["Sc", 0.0386, 0.0693, 0.7813], ["O", 0.4751, 0.6644, 0.9127], ["O", 0.4925, 0.9867, 0.6128], ["O", 0.9994, 0.4986, 0.9614], ["O", 0.1771, 0.5084, 0.9181], ["O", 0.9942, 0.6734, 0.7095], ["Sc", 0.4971, 0.6524, 0.6332], ["O", 0.8299, 0.3319, 0.9156], ["O", 0.9606, 0.8448, 0.663], ["Zn", 0.5445, 0.0578, 0.7264], ["O", 0.666, 0.3376, 0.6124], ["O", 0.4829, 0.1583, 0.7105], ["O", 0.9086, 0.3739, 0.7046], ["Sc", 0.8224, 0.6856, 0.8377], ["Sc", 0.1443, 0.7956, 0.8824], ["O", 0.6492, 0.1652, 0.8683], ["O", 0.8065, 0.5175, 0.8629], ["O", 0.4771, 0.8223, 0.8685], ["Sc", 0.8282, 0.9926, 0.9383], ["Zn", 0.2831, 0.2879, 0.8845], ["O", 0.0264, 0.8933, 0.7647], ["O", 0.8555, 0.0295, 0.6556], ["Zn", 0.0408, 0.8514, 0.7282], ["Zn", 0.1749, 0.0084, 0.632], ["O", 0.5014, 0.5037, 0.9616], ["Zn", 0.2137, 0.2062, 0.7377], ["Zn", 0.4988, 0.8487, 0.8317], ["O", 0.8296, 0.6577, 0.9631], ["O", 0.3307, 0.0106, 0.6563], ["Zn", 0.8352, 0.3289, 0.627], ["Sc", 0.4713, 0.9976, 0.8933], ["O", 0.1818, 0.343, 0.6114], ["Zn", 0.8497, 0.7779, 0.7815], ["O", 0.0078, 0.6921, 0.918]]}, "definitions": "The barrier for holes is the channel's valence edge less the insulator's, and that for electrons is the insulator's conduction edge less the channel's. By our own rule, the glass's valence edge passes over one filled level for every 20 anions, which in oxides usually puts it 0.2 to 0.7 eV under the highest, and with nitrogen can put it further. Its conduction edge passes over up to as many empty levels that are spread over fewer than ten atoms.", "run_times": ["r²SCAN and HSE06 on the channel's crystal (4 atoms): 11 s on 16 vCPUs (Intel Xeon).", "melt, quench and vibrations of the glass with PET-MAD, 6 runs (121 atoms): 1,532 to 2,779 s each on 4 vCPUs (AMD EPYC, Intel Xeon).", "r²SCAN relaxation of the glass in the DFT code, 6 runs (121 atoms): 198 to 556 s each on 16 vCPUs (AMD EPYC, Intel Xeon).", "levels of the glass in the DFT code, once with HSE06 and twice with dielectric-dependent PBE0, 6 runs (121 atoms): 420 to 1,261 s each on 16 vCPUs (AMD EPYC, Intel Xeon).", "melt and quench of the insulator on the channel with PET-MAD, 10 runs (309 atoms): 1,055 to 1,613 s each on 16 vCPUs (AMD EPYC, Intel Xeon).", "r²SCAN relaxation of the stack in the DFT code, 10 runs (399 atoms): 296 to 3,161 s each on 16 vCPUs (AMD EPYC, Intel Xeon)."]}